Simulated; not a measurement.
{"formula": "K2HfF6", "space_group": "C2/c", "property": "relaxed structure and formation energy", "method": {"name": "r²SCAN", "program": "dft", "known_error": "On oxides and halides in our tests, it missed measured formation enthalpies by 0.07 eV per atom and volumes by 1% on average. Its competing phases and elements may have used one too. Put on one zero, their energies agreed within 0.13 meV per atom in nine of ten, but about one magnetic run in fifty ended in another state."}, "notes": ["A learned potential took the relaxation's first steps, and DFT finished it. No distortion of lower symmetry was looked for, except any that an order of spins or orbitals brings, so the crystal may be unstable against one.", "The values with spin–orbit coupling rest on a further run, with no atom moved. All the others leave it out.", "The hull is built from a list of measured and predicted phases of these elements, in the same method. Most of those were relaxed by a learned potential and then loosely by DFT, which in a few left the potential's cell as it was.", "In our tests the cohesive energies of 22 transition metals missed by 0.4 eV per atom on average, and a compound carries its elements' errors in proportion.", "A label such as F1 counts that element's sites, in the structure's order.", "The formation energy is relative to bcc K, hcp Hf and F₂ molecules.", "The gap of a halide in r²SCAN is typically 25 to 35% too narrow, by our tests."], "values": {"formation_energy_eV_per_atom": -3.713, "energy_above_hull_meV_per_atom": 0, "cohesive_energy_eV_per_atom": 5.19, "band_gap_eV": 7.18, "gap_is_direct": false, "least_direct_gap_eV": 7.26, "density_g_per_cm3": 4.8, "volume_Å3_per_atom": 14.24, "magnetic_order": "none", "formation_energy_with_spin_orbit_eV_per_atom": -3.71, "band_gap_with_spin_orbit_eV": 7.17, "least_direct_gap_with_spin_orbit_eV": 7.25, "dimensions_of_bonding": 3, "is_polar": false, "nearest_neighbours_Å": {"Hf–F": 2.04, "K–F": 2.68}, "neighbours": {"K": "10 F at 2.68 to 3.11 Å [1 more F at 3.71 Å]", "Hf": "8 F at 2.04 to 2.19 Å", "F1": "2 Hf at 2.13 and 2.19 Å (113° apart) and 2 K at 2.81 and 3.00 Å", "F2": "1 Hf at 2.08 Å and 4 K (2 at 2.68, 1 at 2.75 and 1 at 2.76 Å)", "F3": "1 Hf at 2.04 Å and 4 K at 2.69 to 3.11 Å"}, "shortest_distances_of_other_pairs_Å": {"K–K": 3.42, "Hf–Hf": 3.61, "K–Hf": 3.77}, "lowest_mixture_of_other_formulas": [{"formula": "K5Hf2F13", "space_group": "C2/m", "share_of_atoms": 0.741, "formation_energy_eV_per_atom": -3.644, "structure_is_by_analogy": true}, {"formula": "KHfF5", "space_group": "P-1", "share_of_atoms": 0.259, "formation_energy_eV_per_atom": -3.863, "structure_is_by_analogy": true}], "energy_above_that_mixture_meV_per_atom": -12}, "measured": ["Measured: density 4.76 g/cm³."], "structure": {"cell": {"a": 6.552, "b": 11.387, "c": 6.87, "beta": 90.95}, "sites": [["K", "8f", 0.021, 0.1561, 0.0024], ["Hf", "4e", 0, 0.4516, 0.25], ["F", "8f", 0.0337, 0.4011, 0.954], ["F", "8f", 0.1899, 0.3062, 0.2766], ["F", "8f", 0.2095, 0.0132, 0.2801]], "relaxed_in": "r²SCAN", "before_relaxation": {"source": "a calculated one from the Materials Project", "space_group": "C2/c", "cell": {"a": 6.523, "b": 11.335, "c": 6.831, "beta": 90.92}, "sites": [["K", "8f", 0.0198, 0.1558, 0.0019], ["Hf", "4e", 0, 0.4511, 0.25], ["F", "8f", 0.0307, 0.401, 0.9539], ["F", "8f", 0.1901, 0.3055, 0.2743], ["F", "8f", 0.2095, 0.0127, 0.2773]]}}, "notes_on_the_results": {"notes": ["Through its 8 F, Hf shares edges with 2 Hf. That count leaves out K.", "Another structure of this formula, one built by analogy with a form of K₂ZrF₆, in space group Cmcm, lies 1 meV per atom above the crystal, which counts as a tie, and has nearly the same volume.", "The relaxed crystal is itself among the listed phases, one from the Materials Project, and the Materials Project or the COD lists a sample in its space group.", "No moments survive from a start with parallel spins.", "The band gap is indirect, from a point near k = (0.04, 1, −0.25) to Γ. The least direct gap lies at the zone-boundary point k = (0, 1, 0). Here k is in the reciprocal axes of the conventional cell."]}, "run_times": {"relaxation_and_ground_state": ["r²SCAN single point, 3 runs (18 atoms): from 10 s (3×3×3 k-mesh) to 16 s (36 k-points, spin-polarised) on 4 vCPUs, summing to 38 s.", "r²SCAN relaxation (18 atoms, 36 k-points, 6 steps): 12 s on 4 vCPUs (AMD EPYC 9R45).", "r²SCAN single point with band energies, 2 runs (18 atoms, 36 k-points): 12 s (bands at 20 k-points) and 33 s (bands at 90 k-points) on 4 vCPUs (Intel Xeon 6975P-C).", "r²SCAN+SOC single point with band energies (18 atoms, 3×3×3 k-mesh, bands at 11 k-points): 47 s on 4 vCPUs (Intel Xeon Platinum 8259CL).", "Together these used 9.5 vCPU-minutes."]}}